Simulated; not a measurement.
{"formula": "GeV4Te8", "space_group": "F-43m", "property": "phonon spectrum", "method": {"name": "harmonic phonons by finite displacements in r²SCAN+rVV10", "program": "Our DFT code for the forces and phonopy 4.13 for the interpolation, with our own scripts for the force constants and sums", "known_error": "In our tests of r²SCAN, 11 of 136 crystals with a measured structure had an imaginary mode, and in 7 crystals whose lowest mode was at 20i to 73i cm⁻¹, VASP's lay within 9 cm⁻¹ of it."}, "notes": ["The force constants are from frozen waves at 3 distinct wavevectors, on a superlattice that is at least 15 Å across.", "The electrons are smeared by 0.15 eV, which weakens any anomaly that comes from the Fermi surface.", "The zone's boundary is listed only where a wave doubles the cell.", "The k-points can move a metal's low modes far: in our tests a denser mesh raised one by half in one metal, and made a large imaginary one real in another.", "The dispersion's lines are in the reciprocal axes of the conventional cell, and run from Γ up to the wave that doubles the primitive cell. A point with * is interpolated, which is least sure for the lowest branches, and can make a real mode imaginary.", "A negative frequency is an imaginary one.", "The values leave out spin–orbit coupling.", "The remaining notes are on the crystal's structure and ground state.", "r²SCAN+rVV10 can give a metal moments that are too large, or that the real one lacks, and can choose the wrong order."], "caution": "Some of these results are doubtful; see the notes after them.", "values": {"has_imaginary_modes": true, "most_imaginary_frequency_cm-1": -171, "most_imaginary_at": "X", "highest_frequency_cm-1": 250, "optical_frequencies_at_gamma_cm-1": [-171, -171, -149, -149, -149, 66, 66, 66, 68, 68, 68, 99, 99, 99, 105, 105, 121, 121, 121, 137, 137, 147, 157, 158, 158, 158, 199, 199, 199, 206, 206, 206, 224, 224, 224, 250], "frequencies_at_zone_boundary_cm-1": {"X": [-171, -171, -165, -141, -136, 54, 54, 63, 63, 81, 83, 83, 84, 87, 102, 104, 109, 109, 109, 111, 115, 115, 115, 126, 129, 143, 158, 158, 165, 195, 195, 203, 206, 210, 210, 221, 221, 224, 225], "L": [-169, -169, -155, -155, -124, 43, 43, 62, 63, 63, 85, 87, 87, 92, 99, 103, 103, 104, 113, 113, 119, 119, 123, 129, 129, 143, 159, 159, 169, 197, 197, 199, 208, 208, 208, 220, 220, 224, 235]}, "dispersion_cm-1": {"(ζ, 0, 0)": {"ζ = 0": [-171, -171, -149, -149, -149, 0, 0, 0, 66, 66, 66, 68, 68, 68, 99, 99, 99, 105, 105, 121, 121, 121, 137, 137, 147, 157, 158, 158, 158, 199, 199, 199, 206, 206, 206, 223, 223, 223, 250], "ζ = 1/2*": [-168, -161, -159, -159, -138, 37, 37, 51, 64, 64, 74, 79, 79, 79, 102, 106, 106, 106, 107, 112, 117, 117, 132, 134, 137, 147, 159, 159, 163, 197, 197, 201, 206, 208, 208, 222, 222, 224, 239], "ζ = 1": [-171, -171, -165, -141, -136, 54, 54, 63, 63, 81, 83, 83, 84, 87, 102, 104, 109, 109, 109, 111, 115, 115, 115, 126, 129, 143, 158, 158, 165, 195, 195, 203, 206, 210, 210, 221, 221, 224, 225]}, "(ζ, ζ, 0)": {"ζ = 0": [-171, -171, -149, -149, -149, 0, 0, 0, 66, 66, 66, 68, 68, 68, 99, 99, 99, 105, 105, 121, 121, 121, 137, 137, 147, 157, 158, 158, 158, 199, 199, 199, 206, 206, 206, 223, 223, 223, 250], "ζ = 1/2*": [-167, -165, -158, -151, -138, 40, 56, 62, 64, 69, 72, 82, 87, 89, 103, 103, 104, 107, 111, 112, 114, 119, 127, 130, 130, 143, 158, 161, 165, 195, 197, 201, 207, 208, 208, 219, 220, 226, 234], "ζ = 5/6*": [-172, -167, -162, -143, -140, 52, 57, 63, 66, 77, 81, 84, 85, 93, 100, 104, 107, 108, 111, 112, 114, 116, 117, 126, 129, 142, 158, 159, 164, 194, 195, 203, 206, 210, 210, 219, 221, 225, 227], "ζ = 1": [-171, -171, -165, -141, -136, 54, 54, 63, 63, 81, 83, 83, 84, 87, 102, 104, 109, 109, 109, 111, 115, 115, 115, 126, 129, 143, 158, 158, 165, 195, 195, 203, 206, 210, 210, 221, 221, 224, 225]}, "(ζ, ζ, ζ)": {"ζ = 0": [-171, -171, -149, -149, -149, 0, 0, 0, 66, 66, 66, 68, 68, 68, 99, 99, 99, 105, 105, 121, 121, 121, 137, 137, 147, 157, 158, 158, 158, 199, 199, 199, 206, 206, 206, 223, 223, 223, 250], "ζ = 1/4*": [-167, -167, -155, -155, -138, 28, 28, 53, 64, 64, 64, 79, 79, 81, 102, 103, 103, 107, 107, 111, 120, 120, 134, 134, 139, 149, 158, 158, 164, 198, 198, 199, 207, 207, 207, 222, 222, 224, 243], "ζ = 1/2": [-169, -169, -155, -155, -124, 43, 43, 62, 63, 63, 85, 87, 87, 92, 99, 103, 103, 104, 113, 113, 119, 119, 123, 129, 129, 143, 159, 159, 169, 197, 197, 199, 208, 208, 208, 220, 220, 224, 235]}}, "density_of_states": {"bin_width_cm-1": 20, "percent_of_modes": [0, 1, 4, 10, 8, 20, 7, 7, 3, 6, 12, 8, 0], "percent_imaginary": 12.8}, "mean_frequency_cm-1": null, "zero_point_energy_meV_per_atom": null, "vibrational_entropy_J_per_K_mol_atoms": null, "isochoric_heat_capacity_J_per_K_mol_atoms": null}, "structure": {"cell": {"a": 11.119}, "sites": [["Ge", "4a", 0, 0, 0], ["V", "16e", 0.3918, 0.3918, 0.3918], ["Te", "16e", 0.1387, 0.1387, 0.1387], ["Te", "16e", 0.6301, 0.6301, 0.6301]], "relaxed_in": "r²SCAN+rVV10", "starting_structure": "a calculated one, made by putting other elements into a structure from the Materials Project or the Crystallography Open Database and relaxing it with the learned potential PET-OMat"}, "ground_state": {"method": "r²SCAN+rVV10", "program": "our DFT code", "energy_above_hull_meV_per_atom": 56, "magnetic_order": "ferromagnetic", "kind_of_order_is_decided_in_this_method": false}, "notes_on_the_results": {"notes": ["The imaginary modes weren't calculated again with more k-points, although too few can make one where the bands are steep.", "There are imaginary modes at 3 of the 3 wavevectors that were calculated. The lowest calculated mode is 171i cm⁻¹ at X. It has 83% of its kinetic energy on V and 17% on Te. V moves furthest. So in r²SCAN the crystal would distort at 0 K, but that functional can invent such a mode in a magnetic metal. In our test it gave a stable ferromagnet (hcp Co) a mode of about 250i cm⁻¹ in two codes, where PBEsol has a real one at 266 cm⁻¹. But 13% of the modes in its spectrum are imaginary, against 1% in that test.", "The sums over the modes don't count as values, since they need every mode to be real. With every imaginary mode, which is 12.8% of all, taken as a real one of the same size, the sums over the zone give a mean frequency of 138 cm⁻¹, a zero-point energy of 25.7 meV per atom, and at 298 K an entropy of 37.8 and a heat capacity of 23.9 J/(K·mol of atoms). The lowest gap in the spectrum runs from 169 to 194 cm⁻¹.", "The forces are those of its calculated ferromagnetic order at 0 K.", "The remaining notes are on the crystal's structure and ground state.", "The search of magnetic orders also led to another form, with space group I-4m2 and 26.49 Å³ per atom, which is 5 meV per atom lower, and which the energy above the hull doesn't count.", "The magnetic order is undecided, since the lowest states are too close to rank with confidence."]}, "run_times": {"this_property": ["Our DFT code, r²SCAN+rVV10 single point (13 atoms, 128 k-points, spin-polarised): 52 s on 4 vCPUs (AMD EPYC).", "Our DFT code, r²SCAN+rVV10 single point, 23 runs (spin-polarised): from 53 s (13 atoms, 128 k-points) to 2.8 min (26 atoms, 64 k-points) on 16 vCPUs (AMD EPYC), summing to 46 min.", "phonopy, phonon spectrum and thermal properties from given force constants (13 atoms): 2 s on 4 vCPUs (AMD EPYC).", "phonopy, phonon density of states from given force constants (13 atoms): 2 s on 4 vCPUs (AMD EPYC).", "phonopy, phonon dispersion from given force constants (13 atoms): 1 s on 4 vCPUs (AMD EPYC).", "Together these used 12 vCPU-hours."]}}